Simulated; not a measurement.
{"formula": "Mo5B2P", "space_group": "I4/mcm", "property": "phonon spectrum", "method": {"name": "harmonic phonons by finite displacements in r²SCAN", "program": "The DFT code for the forces and phonopy 4.13 for the interpolation, with our own scripts for the force constants and sums", "known_error": "In our tests on crystals that r²SCAN makes metals without moments, the entropy at 298 K was typically 2% from the measured one and at worst 13% too low (13 crystals), the highest optical frequency at Γ, without any longitudinal shift, typically 4% and at worst 14% (14), and the zone's boundary wasn't tested."}, "notes": ["The force constants are from frozen waves at 4 distinct wavevectors, on a superlattice that is at least 11 Å across. The softest waves were calculated again with more k-points.", "The electrons are smeared by 0.15 eV, which weakens any anomaly that comes from the Fermi surface.", "The sums over the modes are given whether or not the crystal survives to each temperature, and leave out anharmonicity, thermal expansion and the electrons' part.", "The k-points can move a metal's low modes far: in our tests a denser mesh raised one by half in one metal, and made a large imaginary one real in another.", "An instability that the Fermi surface causes between the calculated wavevectors could be missed, as could a weak one to a uniform strain.", "The Debye temperature is that of a Debye spectrum with the same mean frequency, and can lie far from the usual one, which rests on the sound waves.", "The dispersion's lines are in the reciprocal axes of the conventional cell, and run from Γ up to the wave that doubles the primitive cell. A point with * is interpolated, which is least sure for the lowest branches, and can make a real mode imaginary.", "Wavevectors q are in the reciprocal axes of the conventional cell."], "caution": "Some of these results are doubtful; see the notes after them.", "values": {"has_imaginary_modes": null, "highest_frequency_cm-1": 605, "optical_frequencies_at_gamma_cm-1": [108, 126, 137, 137, 146, 154, 154, 161, 167, 169, 170, 170, 175, 175, 176, 192, 196, 196, 202, 202, 219, 219, 231, 236, 236, 249, 254, 293, 307, 357, 357, 362, 362, 487, 487, 504, 508, 537, 539, 539, 542, 591, 595, 595, 605], "frequencies_at_zone_boundary_cm-1": {"q = (0, 0, 1)": [11, 95, 95, 102, 118, 124, 124, 140, 145, 146, 146, 153, 163, 163, 180, 187, 188, 188, 194, 196, 203, 204, 204, 205, 213, 213, 213, 235, 245, 245, 296, 301, 358, 358, 365, 365, 490, 490, 515, 516, 526, 533, 533, 542, 588, 588, 588, 594], "q = (1/2, 1/2, 0)": [35, 104, 120, 123, 130, 135, 145, 150, 151, 154, 154, 155, 159, 167, 170, 174, 177, 180, 181, 191, 192, 196, 204, 208, 208, 217, 222, 230, 238, 252, 296, 307, 350, 354, 354, 362, 482, 489, 493, 508, 529, 536, 539, 540, 583, 588, 589, 598], "q = (1/2, 0, 1/2)": [88, 88, 107, 107, 128, 128, 139, 139, 146, 146, 155, 155, 169, 169, 176, 176, 182, 182, 195, 195, 199, 199, 214, 214, 218, 218, 229, 229, 245, 245, 303, 303, 356, 356, 359, 359, 486, 486, 507, 507, 531, 531, 542, 542, 588, 588, 597, 597]}, "dispersion_cm-1": {"(ζ, 0, 0)": {"ζ = 0": [0, 0, 0, 108, 126, 137, 137, 146, 154, 154, 161, 167, 169, 170, 170, 175, 175, 176, 192, 196, 196, 202, 202, 219, 219, 231, 236, 236, 249, 254, 293, 307, 357, 357, 361, 361, 487, 487, 504, 508, 537, 539, 539, 542, 591, 595, 595, 605], "ζ = 1/2*": [68, 98, 98, 118, 129, 129, 133, 134, 147, 148, 153, 158, 165, 170, 174, 177, 180, 192, 194, 201, 202, 204, 205, 213, 213, 226, 228, 228, 235, 252, 297, 308, 355, 357, 358, 359, 483, 488, 506, 508, 530, 532, 541, 544, 586, 589, 597, 597], "ζ = 1": [11, 95, 95, 102, 118, 124, 124, 140, 145, 146, 146, 153, 163, 163, 180, 187, 188, 188, 194, 196, 203, 204, 204, 205, 213, 213, 213, 235, 245, 245, 296, 301, 358, 358, 365, 365, 490, 490, 515, 516, 526, 533, 533, 542, 588, 588, 588, 594]}, "(ζ, ζ, 0)": {"ζ = 0": [0, 0, 0, 108, 126, 137, 137, 146, 154, 154, 161, 167, 169, 170, 170, 175, 175, 176, 192, 196, 196, 202, 202, 219, 219, 231, 236, 236, 249, 254, 293, 307, 357, 357, 361, 361, 487, 487, 504, 508, 537, 539, 539, 542, 591, 595, 595, 605], "ζ = 1/4*": [59, 73, 100, 121, 123, 133, 136, 139, 147, 150, 154, 166, 170, 170, 172, 175, 176, 188, 191, 191, 196, 203, 206, 210, 214, 216, 229, 237, 242, 256, 296, 308, 353, 358, 358, 359, 482, 488, 502, 507, 534, 534, 540, 543, 588, 590, 597, 600], "ζ = 1/2": [35, 104, 120, 123, 130, 135, 145, 150, 151, 154, 154, 155, 159, 167, 170, 174, 177, 180, 181, 191, 192, 196, 204, 208, 208, 217, 222, 230, 238, 252, 296, 307, 350, 354, 354, 362, 482, 489, 493, 508, 529, 536, 539, 540, 583, 588, 589, 598]}, "(0, 0, ζ)": {"ζ = 0": [0, 0, 0, 108, 126, 137, 137, 146, 154, 154, 161, 167, 169, 170, 170, 175, 175, 176, 192, 196, 196, 202, 202, 219, 219, 231, 236, 236, 249, 254, 293, 307, 357, 357, 361, 361, 487, 487, 504, 508, 537, 539, 539, 542, 591, 595, 595, 605], "ζ = 1/2*": [58, 58, 92, 95, 111, 123, 142, 144, 144, 148, 158, 158, 166, 168, 168, 175, 184, 185, 190, 193, 193, 200, 200, 219, 219, 221, 240, 241, 241, 245, 297, 302, 358, 358, 363, 363, 489, 489, 509, 512, 532, 536, 536, 543, 590, 592, 592, 599], "ζ = 1": [11, 95, 95, 102, 118, 124, 124, 140, 145, 146, 146, 153, 163, 163, 180, 187, 188, 188, 194, 196, 203, 204, 204, 205, 213, 213, 213, 235, 245, 245, 296, 301, 358, 358, 365, 365, 490, 490, 515, 516, 526, 533, 533, 542, 588, 588, 588, 594]}}, "density_of_states": {"bin_width_cm-1": 40, "percent_of_modes": [0, 2, 6, 16, 20, 15, 4, 4, 7, 2, 0, 0, 8, 8, 8, 0]}, "mean_frequency_cm-1": 285, "mean_frequency_by_element_cm-1": {"Mo": 181, "B": 529, "P": 315}, "debye_temperature_of_the_mean_frequency_K": 546, "widest_gap_cm-1": 116, "branch_groups": [{"branches": 30, "range_cm-1": [0, 256], "kinetic_energy_percent": {"Mo": 96}}, {"branches": 2, "range_cm-1": [293, 309], "kinetic_energy_percent": {"P": 82, "Mo": 18}}, {"branches": 4, "range_cm-1": [350, 365], "kinetic_energy_percent": {"P": 87, "Mo": 13}}, {"branches": 4, "range_cm-1": [481, 516], "kinetic_energy_percent": {"B": 96}}, {"branches": 4, "range_cm-1": [526, 544], "kinetic_energy_percent": {"B": 97}}, {"branches": 4, "range_cm-1": [583, 605], "kinetic_energy_percent": {"B": 97}}], "zero_point_energy_meV_per_atom": 53.0, "vibrational_free_energy_meV_per_atom": {"50 K": 53, "100 K": 51, "200 K": 40, "298 K": 20, "600 K": -81, "1000 K": -271}, "vibrational_entropy_J_per_K_mol_atoms": {"50 K": 1.3, "100 K": 6.0, "200 K": 15.7, "298 K": 23.4, "600 K": 39.2, "1000 K": 51.5}, "isochoric_heat_capacity_J_per_K_mol_atoms": {"50 K": 3.5, "100 K": 10.4, "200 K": 17.6, "298 K": 20.8, "600 K": 23.7, "1000 K": 24.5}, "isochoric_specific_heat_at_298_K_J_per_g_K": 0.313, "mean_on_site_force_constant_N_per_m": {"Mo": 211, "B": 182, "P": 190}, "rms_displacement_along_one_axis_at_298_K_Å": null, "rms_displacement_along_one_axis_at_0_K_Å": null, "rms_displacement_by_axis_at_298_K_Å": null}, "measured": ["Measured: Debye temperature 501 K (tetragonal Cr5B3 type, ceramic, calorimetric, heat capacity)."], "structure": {"cell": {"a": 5.972, "c": 11.091}, "sites": [["Mo", "4c", 0, 0, 0], ["Mo", "16l", 0.1664, 0.6664, 0.14], ["B", "8h", 0.3818, 0.8818, 0], ["P", "4a", 0, 0, 0.25]], "relaxed_in": "r²SCAN", "starting_structure": "a calculated one from the Materials Cloud three-dimensional crystals database, as copied in the data set Massive Atomic Diversity"}, "ground_state": {"method": "r²SCAN", "program": "dft", "energy_above_hull_meV_per_atom": 0, "magnetic_order": "none"}, "notes_on_the_results": {"notes": ["The mode of 11 cm⁻¹ at the zone-boundary point q = (0, 0, 1) is within the calculation's noise of zero, and so might be imaginary.", "The zone's boundary is listed only where a wave doubles the cell. The softest mode there has 100% of its kinetic energy on Mo. Mo moves furthest.", "A mode at Γ or on the zone's boundary is too soft, beside the calculation's noise, to be sure of its frequency or that it's real, so the displacements are unsettled and may be far off, and the sums at 50 to 200 K are less sure than the rest."]}, "run_times": {"this_property": ["r²SCAN single point, 41 runs: from 9 s (16 atoms, 576 k-points) to 2.8 min (32 atoms, 576 k-points) on 16 vCPUs (AMD EPYC), summing to 63 min.", "phonopy, phonon spectrum and thermal properties from given force constants (16 atoms): 2 s on 4 vCPUs (Intel Xeon).", "phonopy, phonon density of states from given force constants (16 atoms): 1 s on 4 vCPUs (Intel Xeon).", "phonopy, phonon dispersion from given force constants (16 atoms): 1 s on 4 vCPUs (AMD EPYC).", "Together these used 17 vCPU-hours."]}}